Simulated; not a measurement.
{"formula": "Na2Mn2Cl7", "space_group": "C2/m", "property": "relaxed structure and formation energy", "method": {"name": "r²SCAN+U+rVV10 (U = 1.7 eV on Mn)", "program": "dft", "known_error": "On oxides and halides with a U in our tests, it missed measured formation enthalpies by 0.03 eV per atom and volumes by 2% on average. Its competing phases and elements may have used any of our builds. Put on one zero, their energies agreed within 0.13 meV per atom in nine of ten, but about one magnetic run in fifty ended in another state."}, "notes": ["A learned potential took the relaxation's first steps, and DFT finished it. No distortion of lower symmetry was looked for, except any that an order of spins or orbitals brings, so the crystal may be unstable against one.", "The hull is built from a list of measured and predicted phases of these elements, in the same method. Most of those were relaxed by a learned potential and then loosely by DFT, which in a few left the potential's cell as it was.", "The energies of the metals with a U, and of O₂, F₂ and Cl₂, each have a shift that is fitted to measured formation enthalpies.", "A label such as Cl1 counts that element's sites, in the structure's order.", "The formation energy is relative to bcc Na, Mn's fitted energy and Cl₂'s fitted energy.", "Our list of phases has no other structure of this formula, so none was compared.", "Its gap is called direct or indirect in the zone of the magnetic cell, which is twice as large as the crystal's primitive cell and folds its bands.", "In our tests on five chlorides and bromides, the gap in r²SCAN with a U was up to 1.5 eV too narrow.", "r²SCAN+U+rVV10 can choose the wrong magnetic order, or give one to a crystal that really has none."], "caution": "Some of these results are doubtful; see the notes after them.", "structure": {"cell": {"a": 7.77, "b": 11.742, "c": 6.501, "beta": 95.47}, "sites": [["Na", "4g", 0, 0.3029, 0], ["Mn", "4i", 0.2774, 0, 0.376], ["Cl", "2c", 0, 0, 0.5], ["Cl", "4i", 0.4239, 0, 0.732], ["Cl", "8j", 0.2362, 0.1816, 0.2437]], "relaxed_in": "r²SCAN+U+rVV10 (U = 1.7 eV on Mn)", "before_relaxation": {"source": "a calculated one from the Alexandria database", "space_group": "C2/m", "cell": {"a": 7.749, "b": 12.442, "c": 6.595, "beta": 96.54}, "sites": [["Na", "4g", 0, 0.3062, 0], ["Mn", "4i", 0.2733, 0, 0.3726], ["Cl", "2c", 0, 0, 0.5], ["Cl", "4i", 0.4267, 0, 0.7235], ["Cl", "8j", 0.2283, 0.1683, 0.2314]]}}, "values": {"formation_energy_eV_per_atom": -1.587, "energy_above_hull_meV_per_atom": 76, "band_gap_eV": 0.79, "gap_is_direct": false, "least_direct_gap_eV": 0.81, "density_g_per_cm3": 2.27, "volume_Å3_per_atom": 26.84, "magnetic_order": "antiferromagnetic", "kind_of_order_is_decided_in_this_method": false, "net_moment_μB_per_formula_unit": 0.0, "dimensions_of_bonding": 3, "is_polar": false, "nearest_neighbours_Å": {"Mn–Cl": 2.31, "Na–Cl": 2.71}, "neighbours": {"Na": "6 Cl (4 at 2.71 and 2 at 2.92 Å)", "Mn": "5 Cl at 2.31 to 2.49 Å [MnCl₅ trigonal bipyramid]", "Cl1": "2 Mn at 2.37 Å (180° apart)", "Cl2": "2 Mn at 2.48 and 2.49 Å (95° apart) and 2 Na at 2.92 Å", "Cl3": "1 Mn at 2.31 Å and 2 Na at 2.71 Å"}, "shortest_distances_of_other_pairs_Å": {"Mn–Mn": 3.67, "Na–Mn": 3.89}, "lowest_mixture_of_other_formulas": [{"formula": "Na6MnCl8", "space_group": "Fm-3m", "share_of_atoms": 0.455, "formation_energy_eV_per_atom": -2.003, "structure_is_from": "the Materials Project"}, {"formula": "MnCl3", "space_group": "P-1", "share_of_atoms": 0.364, "formation_energy_eV_per_atom": -1.253, "structure_is_by_analogy": true}, {"formula": "MnCl2", "space_group": "R-3m", "share_of_atoms": 0.182, "formation_energy_eV_per_atom": -1.635, "structure_is_from": "the Materials Project"}], "energy_above_that_mixture_meV_per_atom": 76}, "notes_on_the_results": {"notes": ["Through its 6 Cl, Na shares edges with 3 Na and 2 Mn, and corners with 4 Mn. Through its 5 Cl, Mn shares edges with 2 Na and 1 Mn, and corners with 4 Na and 1 Mn (Mn–Cl–Mn 180°).", "The magnetic order is undecided, since the lowest states are too close to rank with confidence.", "The gap depends on the order: in r²SCAN+U+rVV10 and on the same k-points, another state, with a net moment of 9.0 μB per formula unit, has a gap that is 0.25 eV narrower.", "Occupations of the d shells' natural orbitals, out of 1 for each spin, with U = 1.7 eV on Mn: Mn, majority 1.00 × 3, 0.99, 0.81 and minority 0.15, 0.08 × 2, 0.05, 0.03."]}, "run_times": {"relaxation_and_ground_state": ["The learned potential PET-OMat, first guess at the structure, which DFT may not use (11 atoms): 11 s on 4 vCPUs (AMD EPYC).", "r²SCAN+U+rVV10 single point (11 atoms, 36 k-points, spin-polarised): 13 s on 4 vCPUs (Intel Xeon).", "r²SCAN+U+rVV10 single point, 18 runs (spin-polarised): from 5 s (11 atoms, 64 k-points, light settings) to 44 s (22 atoms, 80 k-points) on 16 vCPUs, summing to 4.8 min.", "r²SCAN+U+rVV10 relaxation (11 atoms, 64 k-points, spin-polarised, 7 steps): 42 s on 16 vCPUs (Intel Xeon).", "r²SCAN+U+rVV10 single point with band energies, 2 runs (22 atoms, 80 k-points, spin-polarised): 41 s (bands at 30 k-points) and 73 s (bands at 101 k-points) on 16 vCPUs (Intel Xeon).", "Together these used 2.0 vCPU-hours."]}}